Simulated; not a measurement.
{"material": "Pm-3m ScAl₃(111) on Fd-3m MgCu₂(111)", "family": "joints between two conductors", "design": {"substrate": "MgCu2", "film": "ScAl3", "fit": 1}, "method": "One abrupt interface between two stoichiometric slabs in vacuum, at 0 K, with the film strained to the substrate. Indices are on the axes of each space group's standard setting. Each crystal was relaxed beforehand in r²SCAN+rVV10 in VASP. The learned potential PET-MAD ranked its faces and endings, and with D3 chose the arrangement, and but for magnetic metals and some other magnets set the film's thinning and inner displacements and each slab's far face, which DFT holds as they are. r²SCAN+rVV10 in our DFT code (PAW, 480 eV, dipole correction) relaxed up to 6 Å on each side of the interface, and the same atoms of each slab alone, for up to three pairs of endings. The values are those of the pair with the highest work of separation less the cost of its two cuts, which is the potential's less what the bare slabs gain in DFT.", "check_against_measurements": {"summary": "The works were compared with published values for 30 pairs. The 6 pairs of solid elements, whose values rest on estimated surface energies, were 0.27 J/m² off (root mean square), but the 24 of a metal on a carbide, nitride or boride, mostly measured as liquid drops and then raised by 28% (the median by which the solid metals' calculated surface energies exceed their liquids' measured surface tensions), were 1.3 J/m² too high on average, and their differences hardly beat predicting none (1.15 against 1.26 J/m²). The work functions of 41 faces, nearly all of elements, were 0.31 eV off, and 0.11 eV too low on average. Works between other compounds, and the distance, are unchecked. About a fifth of the library was added after this comparison: most of its magnets, ordered alloys and semimetals, every crystal of over 24 atoms, and those with Pr, Nd or a noble gas.", "properties": {"work of separation": {"bar": "missed, with an error in a change of 1.18 J/m², against a bar of 0.45 and 1.44 for predicting no change", "least_change_taken_as_resolved": "1.45 J/m²"}, "contact potential": {"bar": "missed, with an error in a change of 0.41 eV, against a bar of 0.30 and 0.82 for predicting no change", "least_change_taken_as_resolved": "0.45 eV"}}}, "warnings": ["Nothing tests how far the two crystals would react in time, or whether this interface could be grown. Other faces, endings or oxygen contents can give very different values."], "substrate": {"formula": "MgCu2", "space_group": "Fd-3m", "lattice_lengths_A": [6.94, 6.94, 6.94], "face": "(111)", "cells_in_the_ending": 1, "outer_planes_before_relaxing": "Cu₃, Mg at 1.5 Å, Cu at 2.0 Å, Mg at 2.5 Å", "on_the_relaxed_bare_face": "each element's outermost atom lies at a depth of 0.0 Å for Cu and 1.3 Å for Mg", "bare_work_function_eV": 4.51}, "film": {"formula": "ScAl3", "space_group": "Pm-3m", "lattice_lengths_A": [4.079, 4.079, 4.079], "face": "(111)", "cells_in_the_ending": 1, "outer_planes_before_relaxing": "ScAl₃, ScAl₃ at 2.4 Å", "on_the_relaxed_bare_face": "each element's outermost atom lies at a depth of 0.0 Å for Al and 0.2 Å for Sc", "note": "The lattice lengths are the unstrained crystal's, and the bare levels the strained film's.", "bare_work_function_eV": 4.4}, "fit": "3 cells of ScAl₃(111) on 4 of MgCu₂(111), with [11-2] along [10-1], in 83.4 Å² and 132 atoms; the film is strained by −1.8% and −1.8% in the plane and +0.9% along its normal", "values": {"work_of_separation_J_per_m2": 3.24, "shortest_distance_across_A": 2.49, "contact_potential_eV": -0.11}, "standard_errors": {}, "definitions": {"work_of_separation_J_per_m2": "The energy to part the interface into two relaxed slabs, with the film still strained.", "shortest_distance_across_A": "The shortest distance between an atom of the substrate and one of the film.", "contact_potential_eV": "The film's work function less the substrate's, on the bare faces that join."}, "search": ["the learned potential PET-MAD, with D3's dispersion, relaxed 30 placings of 3 pairs of endings, and has a work of separation of 3.49 J/m² for this one", "MgCu₂ ends, before relaxing and in one cell of its face, in Cu₃, Mg at 1.5 Å, Cu at 2.0 Å, Mg at 2.5 Å", "ScAl₃ ends, before relaxing and in one cell of its face, in ScAl₃, ScAl₃ at 2.4 Å"], "other_endings": ["in the same DFT with MgCu₂ ending in Mg, Cu at 0.5 Å, Mg at 1.0 Å, Cu₃ at 2.5 Å, which ranks 0.92 J/m² behind: contact potential +0.38 eV and work of separation 2.32 J/m², with a bare work function of 4.02 eV for MgCu₂ and Al–Cu nearest across (its joined cell's furthest atom, of Mg, moved 0.39 Å)", "in the same DFT with MgCu₂ ending in Mg, Cu₃ at 1.5 Å, which ranks 1.33 J/m² behind: contact potential +1.12 eV and work of separation 2.00 J/m², with a bare work function of 3.28 eV for MgCu₂ and Al–Cu nearest across (its joined cell's furthest atom, of Al, moved 1.54 Å; less sure, for a rearranged joined cell)"], "bonding": "shortest distance across 2.49 Å (Al–Cu, the film's atom first); contacts within 1.17 times their covalent radii and 0.7 Å of both atoms' shortest: Al–Cu 43.2 per nm² at 2.49–2.91 Å, Sc–Cu 14.4 per nm² at 2.68–3.10 Å, Al–Mg 3.6 per nm² at 2.96 Å, Sc–Mg 1.2 per nm² at 3.34 Å", "structure": {"cell_A": [[9.814, 0.0, 0.0], [-4.907, 8.499, 0.0], [0.0, 0.0, 35.84]], "symbols": "Mg Cu Mg Cu Cu Cu Mg Cu Mg Cu Cu Cu Mg Cu Mg Cu Cu Cu Mg Cu Mg Cu Cu Cu Mg Cu Mg Cu Cu Cu Mg Cu Mg Cu Cu Cu Mg Cu Mg Cu Cu Cu Mg Cu Mg Cu Cu Cu Mg Cu Mg Cu Cu Cu Mg Cu Mg Cu Cu Cu Mg Cu Mg Cu Cu Cu Mg Cu Mg Cu Cu Cu Sc Al Al Al Sc Al Al Al Sc Al Al Al Sc Al Al Al Sc Al Al Al Sc Al Al Al Sc Al Al Al Sc Al Al Al Sc Al Al Al Sc Al Al Al Sc Al Al Al Sc Al Al Al Sc Al Al Al Sc Al Al Al Sc Al Al Al", "substrate_atoms": 72, "positions_from_the_learned_potential_A": [[4.9, 8.5, 6.95], [-0.0, 2.83, 7.36], [2.45, 1.42, 7.88], [-1.23, 3.54, 9.36], [1.22, 3.54, 9.36], [-0.0, 1.42, 9.36], [2.45, 1.42, 10.87], [4.91, 8.5, 11.35], [-0.0, 2.83, 11.83], [3.68, 0.71, 13.32], [1.23, 0.71, 13.32], [2.45, 2.83, 13.33], [0.0, 2.83, 14.82], [2.46, 1.4, 15.3], [4.91, 8.5, 15.82], [1.23, 2.13, 17.28], [-1.22, 2.13, 17.28], [-2.45, 8.49, 17.31], [7.36, 4.25, 6.95], [-2.45, 7.08, 7.36], [-0.0, 5.67, 7.88], [-3.68, 7.79, 9.36], [-1.23, 7.79, 9.36], [-2.46, 5.67, 9.36], [-0.0, 5.67, 10.87], [7.36, 4.25, 11.35], [-2.45, 7.08, 11.83], [1.23, 4.96, 13.32], [-1.23, 4.96, 13.33], [-0.0, 7.09, 13.33], [-2.44, 7.09, 14.82], [0.01, 5.68, 15.3], [-2.45, 4.25, 15.82], [-1.23, 6.38, 17.31], [-3.66, 6.38, 17.27], [0.0, 4.25, 17.28], [-0.0, 8.5, 6.95], [4.91, 2.83, 7.36], [7.36, 1.42, 7.88], [3.68, 3.54, 9.36], [6.13, 3.54, 9.36], [4.91, 1.42, 9.36], [7.36, 1.42, 10.87], [-0.0, 8.5, 11.35], [4.91, 2.83, 11.83], [8.59, 0.71, 13.33], [6.13, 0.71, 13.33], [7.36, 2.83, 13.32], [4.91, 2.82, 14.82], [7.34, 1.42, 15.3], [0.0, 8.5, 15.92], [6.13, 2.13, 17.31], [3.69, 2.12, 17.3], [2.45, 8.49, 17.3], [2.45, 4.25, 6.95], [2.45, 7.08, 7.36], [4.91, 5.67, 7.88], [1.23, 7.79, 9.36], [3.68, 7.79, 9.36], [2.45, 5.67, 9.36], [4.91, 5.67, 10.87], [2.45, 4.25, 11.35], [2.45, 7.08, 11.83], [6.14, 4.96, 13.33], [3.68, 4.96, 13.33], [4.9, 7.09, 13.33], [2.44, 7.09, 14.82], [4.91, 5.67, 15.29], [2.46, 4.25, 15.82], [3.67, 6.39, 17.27], [1.23, 6.38, 17.31], [4.9, 4.23, 17.27], [3.27, 2.83, 28.79], [0.83, 7.07, 28.89], [0.82, 4.27, 28.89], [3.25, 5.67, 28.89], [4.91, 5.66, 26.4], [2.45, 4.26, 26.47], [2.45, 7.07, 26.47], [4.92, 2.83, 26.46], [1.64, 5.66, 24.07], [4.09, 1.42, 24.08], [4.09, 4.25, 24.07], [1.64, 2.83, 24.07], [3.25, 2.87, 21.69], [0.81, 7.11, 21.68], [0.81, 4.28, 21.73], [3.25, 5.69, 21.73], [4.91, 5.67, 19.52], [2.46, 4.22, 18.77], [2.45, 7.05, 19.37], [4.94, 2.85, 19.37], [-1.64, 5.67, 28.79], [0.83, 1.4, 28.89], [-4.08, 7.1, 28.89], [-1.65, 8.5, 28.89], [0.0, 8.5, 26.4], [-2.46, 7.09, 26.47], [2.45, 1.41, 26.47], [0.01, 5.66, 26.46], [-3.27, 8.5, 24.07], [-0.82, 4.25, 24.08], [-0.82, 7.08, 24.07], [-3.27, 5.67, 24.07], [-1.66, 5.62, 21.69], [0.85, 1.41, 21.74], [-4.06, 7.09, 21.73], [3.3, 0.0, 21.68], [4.91, 0.0, 19.22], [-2.48, 7.11, 19.37], [2.42, 1.39, 19.38], [0.04, 5.65, 19.38], [3.27, 8.5, 28.79], [5.73, 4.23, 28.89], [5.73, 1.43, 28.89], [8.16, 2.83, 28.89], [0.0, 2.83, 26.4], [7.36, 1.42, 26.47], [7.36, 4.24, 26.47], [-4.9, 8.5, 26.46], [6.55, 2.83, 24.07], [4.09, 7.08, 24.08], [-0.82, 1.41, 24.07], [1.64, 8.5, 24.07], [8.23, 0.0, 21.69], [5.72, 4.22, 21.73], [5.72, 1.4, 21.68], [8.15, 2.81, 21.73], [0.0, 2.83, 19.54], [7.36, 1.46, 19.38], [-2.43, 4.27, 18.77], [9.79, 0.01, 18.77]], "relaxed_positions_A": [[4.9, 8.5, 6.95], [-0.0, 2.83, 7.36], [2.45, 1.42, 7.88], [-1.23, 3.54, 9.36], [1.22, 3.54, 9.36], [-0.0, 1.42, 9.36], [2.45, 1.42, 10.87], [4.91, 8.5, 11.35], [0.0, 2.83, 11.83], [3.69, 0.7, 13.33], [1.22, 0.71, 13.33], [2.45, 2.83, 13.35], [0.0, 2.84, 14.85], [2.45, 1.4, 15.33], [4.9, 8.5, 15.84], [1.23, 2.13, 17.32], [-1.22, 2.12, 17.32], [-2.45, 8.49, 17.36], [7.36, 4.25, 6.95], [-2.45, 7.08, 7.36], [-0.0, 5.67, 7.88], [-3.68, 7.79, 9.36], [-1.23, 7.79, 9.36], [-2.46, 5.67, 9.36], [-0.0, 5.67, 10.87], [7.36, 4.25, 11.35], [-2.45, 7.08, 11.83], [1.23, 4.95, 13.33], [-1.22, 4.95, 13.35], [0.0, 7.09, 13.34], [-2.44, 7.09, 14.83], [0.02, 5.68, 15.33], [-2.45, 4.26, 15.84], [-1.21, 6.4, 17.33], [-3.65, 6.37, 17.31], [-0.0, 4.25, 17.32], [-0.0, 8.5, 6.95], [4.91, 2.83, 7.36], [7.36, 1.42, 7.88], [3.68, 3.54, 9.36], [6.13, 3.54, 9.36], [4.91, 1.42, 9.36], [7.36, 1.42, 10.87], [-0.0, 8.5, 11.35], [4.91, 2.83, 11.83], [8.59, 0.71, 13.34], [6.13, 0.7, 13.34], [7.37, 2.83, 13.33], [4.92, 2.82, 14.83], [7.35, 1.42, 15.33], [0.0, 8.5, 15.91], [6.13, 2.13, 17.36], [3.7, 2.1, 17.33], [2.43, 8.5, 17.33], [2.45, 4.25, 6.95], [2.45, 7.08, 7.36], [4.91, 5.67, 7.88], [1.23, 7.79, 9.36], [3.68, 7.79, 9.36], [2.45, 5.67, 9.36], [4.91, 5.67, 10.87], [2.45, 4.25, 11.35], [2.45, 7.08, 11.83], [6.14, 4.96, 13.34], [3.68, 4.95, 13.34], [4.91, 7.09, 13.34], [2.45, 7.08, 14.84], [4.91, 5.67, 15.32], [2.46, 4.25, 15.85], [3.68, 6.39, 17.3], [1.23, 6.38, 17.36], [4.9, 4.23, 17.3], [3.27, 2.83, 28.88], [0.82, 7.06, 28.98], [0.82, 4.26, 28.98], [3.25, 5.66, 28.98], [4.9, 5.66, 26.49], [2.45, 4.25, 26.56], [2.45, 7.07, 26.56], [4.91, 2.83, 26.56], [1.64, 5.66, 24.16], [4.09, 1.41, 24.17], [4.09, 4.24, 24.16], [1.64, 2.83, 24.16], [3.25, 2.86, 21.75], [0.81, 7.1, 21.75], [0.81, 4.28, 21.82], [3.26, 5.68, 21.81], [4.92, 5.67, 19.57], [2.47, 4.22, 18.8], [2.46, 7.05, 19.42], [4.93, 2.85, 19.42], [-1.64, 5.66, 28.88], [0.82, 1.4, 28.98], [-4.09, 7.1, 28.98], [-1.66, 8.5, 28.98], [-0.0, 8.49, 26.49], [-2.46, 7.09, 26.56], [2.45, 1.4, 26.56], [0.01, 5.66, 26.56], [-3.27, 8.49, 24.16], [-0.82, 4.25, 24.17], [-0.82, 7.08, 24.16], [-3.27, 5.66, 24.16], [-1.66, 5.62, 21.75], [0.85, 1.4, 21.82], [-4.06, 7.09, 21.81], [3.3, -0.0, 21.76], [4.91, 0.0, 19.25], [-2.46, 7.09, 19.42], [2.43, 1.4, 19.43], [0.02, 5.66, 19.43], [3.27, 8.5, 28.88], [5.73, 4.23, 28.98], [5.73, 1.43, 28.98], [8.16, 2.83, 28.98], [-0.0, 2.83, 26.49], [7.35, 1.42, 26.56], [7.35, 4.24, 26.56], [-4.9, 8.49, 26.56], [6.54, 2.83, 24.16], [4.09, 7.08, 24.17], [-0.82, 1.41, 24.16], [1.64, 8.5, 24.16], [8.22, -0.01, 21.75], [5.72, 4.22, 21.81], [5.71, 1.39, 21.76], [8.15, 2.81, 21.82], [0.01, 2.84, 19.6], [7.37, 1.45, 19.43], [-2.43, 4.27, 18.8], [9.78, 0.02, 18.8]], "largest_force_eV_per_A": 0.014}, "run_times": ["structure search with the learned potential PET-MAD and D3 (132 atoms): 151 s on 16 vCPUs (Intel Xeon).", "r²SCAN+rVV10 relaxation of a slab in our DFT code, 7 runs (60 to 132 atoms): 25 to 376 s each on 16 vCPUs (AMD EPYC, Intel Xeon).", "r²SCAN+rVV10 single point of a slab in our DFT code, 7 runs (60 to 132 atoms): 68 to 367 s each on 16 vCPUs (AMD EPYC, Intel Xeon)."]}